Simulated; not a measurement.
{"formula": "CsMnBr3", "space_group": "P6_3/mmc", "property": "the elastic constants, and the bulk, shear and Young's moduli", "method": {"name": "small strains, starting from the crystal as relaxed in revPBE", "program": "our DFT code", "run_in": "revPBE", "as_run": ["Our DFT code strained the relaxed crystal, in revPBE."], "by_quantity": ["bulk modulus: revPBE, Hill's mean"], "in_general": "The cell is strained slightly along each independent direction, its atoms are relaxed, and the elastic constants are read from the stresses, in the ground state's own method and magnetic order. The moduli are Hill's means for a dense polycrystal at 0 K. They say how a perfect crystal gives at first, and nothing of when it yields or breaks. Our DFT code, VASP or ABINIT gives the forces and stresses, and our own scripts fit the constants to them. Outside our DFT code they also relax the atoms, and they correct VASP's stress for its cutoff."}, "notes": ["Our DFT code strained the relaxed crystal, in revPBE."], "caution": "Some of these results are doubtful; see the notes after them.", "structure": {"cell": {"a": 8.147, "c": 6.683}, "sites": [["Cs", "2c", "1/3", "2/3", 0.25], ["Mn", "2a", 0, 0, 0], ["Br", "6h", 0.8472, 0.6944, 0.25]], "relaxed_in": "revPBE", "starting_structure": "a measured one from the Crystallography Open Database"}, "values": {"bulk_modulus_in_GPa": 8, "shear_modulus_in_GPa": 3, "Young's_modulus_in_GPa": 7}, "notes_on_the_results": {"notes": ["Elastic constants in GPa (atoms relaxed under strains of about 1%, x along a and y in the plane of a and b): C₁₁ = 13.1, C₁₂ = 4.9, C₁₃ = 2.7, C₃₃ = 28.5, C₄₄ = 0.6.", "A polycrystal, by Hill's mean: bulk modulus 8.1 GPa, shear modulus 2.7 GPa, Young's modulus 7.3 GPa, Poisson's ratio 0.35. The crystal is so anisotropic that the mean is only a rough guide, since Reuss's and Voigt's bounds put the shear modulus between 1.3 and 4.0 GPa."]}, "run_times": {"this_calculation": ["Our DFT code, revPBE relaxation in a fixed cell for the elastic constants, 5 runs (10 atoms, 80 k-points, spin-polarised): from 8 s (1 step) to 84 s (6 steps) on 16 vCPUs, summing to 2.8 min."]}}